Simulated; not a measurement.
{"formula": "C8H7CuO2S", "space_group": "Pc", "property": "orbital make-up of the electronic states", "method": {"name": "r²SCAN+rVV10, with Löwdin's projections of the states", "program": "our DFT code", "known_error": "In our tests on 61 crystals, our DFT code and VASP agreed within 0.05 eV on a centre and 1 point on a share nine times in ten, but another choice of orbitals often changes a share by 10 to 60% of itself, and typically moves a centre by 0.1 eV, or by 0.3 for an early metal's d and 0.7 for a metal's p."}, "notes": ["Our DFT code projects the states on free atoms' orbitals, made orthogonal by Löwdin's method, and our own script averages over energy, so counts and shares are approximate.", "A shell's centre is the mean energy of the middle 80% of its filled states, over all its element's atoms, and its marks are the means around their 10% and 90% points. Its count includes its share of the bonds, so a formally empty shell has one too.", "Energies are from the valence-band top, and states are counted down to −12 eV. A shell may have gaps between its marks, so its centre is a mean and needn't be a level. Weight in a distant band can pull a mark far out, and the centre too.", "The shares of the highest filled and the lowest empty state are means over any states that are degenerate with them. Those within 0.3 eV can differ, since a flatter band nearby can outweigh that state.", "The rest of the states lies in shells that aren't named, such as most elements' outer s, or in no orbital, as between the atoms. At the lowest empty state it is so large that the named shells are a poor description. Most metals' empty p shells aren't projected on, so their neighbours' counts and shares take in part of that weight.", "The remaining notes are on the crystal's structure and ground state.", "r²SCAN+rVV10 puts Cu's and Ag's filled d levels too high, so such a compound's gap is typically 0.6 to 1.1 eV too narrow, and can close."], "caution": "Some of these results are doubtful; see the notes after them.", "values": {"filled_shells": {"Cu 3d": {"electrons_per_atom": 9.8, "centre_eV": -2.55, "lower_mark_eV": -4.2, "upper_mark_eV": -1.5}, "H 1s": {"electrons_per_atom": 0.6, "centre_eV": -6.83, "lower_mark_eV": -10.4, "upper_mark_eV": -4.3}, "C 2p": {"electrons_per_atom": 2.6, "centre_eV": -6.26, "lower_mark_eV": -9.8, "upper_mark_eV": -2.8}, "O 2p": {"electrons_per_atom": 4.3, "centre_eV": -5.3, "lower_mark_eV": -9.0, "upper_mark_eV": -2.7}, "S 3p": {"electrons_per_atom": 4.5, "centre_eV": -5.03, "lower_mark_eV": -7.9, "upper_mark_eV": -1.4}}, "shares_within_0.3_eV_of_the_valence_band_top_percent": {"Cu 3d": 43, "S 3p": 40, "C 2p": 12, "O 2p": 1, "the rest": 3}, "shares_within_0.3_eV_of_the_conduction_band_bottom_percent": {"C 2p": 57, "O 2p": 10, "S 3p": 5, "H 1s": 4, "Cu 3d": 1, "the rest": 23}, "shares_of_the_highest_filled_state_percent": {"Cu 3d": 42, "S 3p": 41, "C 2p": 13, "O 2p": 2, "the rest": 2}, "shares_of_the_lowest_empty_state_percent": {"S 3p": 16, "H 1s": 13, "C 2p": 12, "Cu 3d": 3, "the rest": 55}}, "structure": {"cell": {"a": 3.854, "b": 19.069, "c": 6.259, "beta": 125.39}, "sites": [["Cu", "2a", 0.0205, 0.0213, 0.0108], ["H", "2a", 0.0019, 0.4349, -0.0034], ["H", "2a", 0.1183, 0.2447, 0.2334], ["H", "2a", 0.2067, 0.3063, 0.9194], ["H", "2a", 0.2166, 0.1196, 0.3698], ["H", "2a", 0.3374, 0.4658, 0.3279], ["H", "2a", 0.3027, 0.1809, 0.0571], ["H", "2a", 0.7758, 0.4638, 0.1631], ["C", "2a", 0.0458, 0.438, 0.1842], ["C", "2a", 0.1104, 0.3577, 0.4913], ["C", "2a", 0.1585, 0.2829, 0.5677], ["C", "2a", 0.1601, 0.2302, 0.4137], ["C", "2a", 0.208, 0.2652, 0.8002], ["C", "2a", 0.2129, 0.1606, 0.4896], ["C", "2a", 0.2602, 0.1956, 0.8765], ["C", "2a", 0.2657, 0.1432, 0.723], ["O", "2a", 0.0763, 0.3664, 0.2674], ["O", "2a", 0.1032, 0.4057, 0.6163], ["S", "2a", 0.3613, 0.0554, 0.8407]], "relaxed_in": "r²SCAN+rVV10", "starting_structure": "a measured one from the Crystallography Open Database"}, "ground_state": {"method": "r²SCAN+rVV10", "program": "our DFT code", "energy_above_hull_meV_per_atom": 201, "magnetic_order": "none"}, "notes_on_the_results": {"notes": ["What a shell has below the lowest energy that is counted, as in the 2s bands of N, O and F, is left out, so its count can be short. That limit may run through a band here, so the marks and centres of H 1s may depend on it.", "The remaining notes are on the crystal's structure and ground state.", "Its volume ends 6% smaller than in the measured structure from which it began. The calculation leaves out thermal and zero-point expansion."]}, "run_times": {"this_property": ["Our DFT code, r²SCAN+rVV10 single point with density of states (38 atoms, 105 k-points, 495-point k-mesh for the density of states): 1.7 min on 16 vCPUs (AMD EPYC)."]}}